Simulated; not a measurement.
{"formula": "Sr2CaCu9", "space_group": "R-3m", "property": "orbital make-up of the electronic states", "method": {"name": "r²SCAN, with Löwdin's projections of the states", "program": "our DFT code", "known_error": "In our tests on 61 crystals, our DFT code and VASP agreed within 0.05 eV on a centre and 1 point on a share nine times in ten, but another choice of orbitals often changes a share by 10 to 60% of itself, and typically moves a centre by 0.1 eV, or by 0.3 for an early metal's d and 0.7 for a metal's p."}, "notes": ["Our DFT code projects the states on free atoms' orbitals, made orthogonal by Löwdin's method, and our own script averages over energy, so counts and shares are approximate.", "A shell's centre is the mean energy of the middle 80% of its filled states, over all its element's atoms, and its marks are the means around their 10% and 90% points. Its count includes its share of the bonds, so a formally empty shell has one too.", "Energies are from the Fermi level, and states are counted down to −12 eV. A shell may have gaps between its marks, so its centre is a mean and needn't be a level. Weight in a distant band can pull a mark far out, and the centre too.", "Densities of states are of both spins, and are converged to about 5%, except beside narrow peaks and in dips. Those at the Fermi level are averaged over about 0.1 eV, so beside a steep edge they take in its tail.", "The empty d shells of Sr and Ca are projected on for the shares, and not for the counts.", "The d shells of Sr and Ca are wide enough to take in part of the neighbours' states, so their weight at the Fermi level can be too high."], "caution": "Some of these results are doubtful; see the notes after them.", "structure": {"cell": {"a": 5.225, "c": 25.592}, "sites": [["Sr", "6c", 0, 0, 0.1396], ["Ca", "3a", 0, 0, 0], ["Cu", "3b", 0, 0, 0.5], ["Cu", "6c", 0, 0, 0.3314], ["Cu", "18h", 0.1631, 0.8369, 0.4107]], "relaxed_in": "r²SCAN", "starting_structure": "a calculated one from the Alexandria database"}, "values": {"filled_shells": {"Cu 3d": {"electrons_per_atom": 9.8, "centre_eV": -3.03, "lower_mark_eV": -4.0, "upper_mark_eV": -2.1}}, "states_at_the_fermi_level_per_eV_per_atom": 0.46, "mean_states_per_eV_per_atom_in_ranges_from_the_fermi_level": {"−1.5 to 0 eV": 0.36, "−0.3 to 0 eV": 0.48, "0 to 0.3 eV": 0.34, "0 to 1.5 eV": 0.47}, "shares_at_the_fermi_level_percent": {"Sr 4d": 33, "Cu 3d": 18, "Ca 3d": 7, "the rest": 42}, "states_at_the_fermi_level_per_eV_per_atom_of_its_element": {"Sr 4d": 0.9, "Ca 3d": 0.39, "Cu 3d": 0.11}}, "ground_state": {"method": "r²SCAN", "program": "our DFT code", "energy_above_hull_meV_per_atom": 81, "magnetic_order": "none"}, "notes_on_the_results": {"notes": ["Within 1.5 eV of the Fermi level the density of states, per eV and atom and averaged over about 0.1 eV, is highest (0.57) at +0.75 eV. Within 1.5 eV of the Fermi level it is lowest (0.29) at −1.45 eV.", "The rest of the states lies in shells that aren't named, such as most elements' outer s, or in no orbital, as between the atoms. At the Fermi level it is so large that the named shells are a poor description. Most metals' empty p shells aren't projected on, so their neighbours' counts and shares take in part of that weight."]}, "run_times": {"this_property": ["Our DFT code, r²SCAN single point with density of states, 2 runs (12 atoms, 8×8×8 k-mesh, 15×15×15 k-mesh for the density of states): 36 s to 1.8 min each on 16 vCPUs.", "Of these, the runs added for the analysis of the shells (methods run: r²SCAN) used 29 vCPU-minutes.", "Of these, the runs added for the analysis of the Fermi level (methods run: r²SCAN) used 9.6 vCPU-minutes.", "A calculation may also rest on runs that weren't added for it."]}}